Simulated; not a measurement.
{"molecule": "Au(NH3)", "what": "The cross section and rate for the ionisation of amminegold by electrons, with its polarisability, in the gas", "formula": "H3AuN", "ligands": {"NH3": "ammine"}, "about": "Each species is calculated as one molecule in vacuum, in its lowest form found. Molecules are chosen to fill series, and some have never been made.", "series": ["The ions of M(NH3), in the gas", "The ions of AuL (L neutral), in the gas"], "method": {"structure": "The lowest form found of the neutral, a doublet, from starts that the learned potential OrbMol-v2 proposed. It was relaxed in ωB97X-D3(BJ), in PySCF.", "cross_section": "The binary-encounter-Bethe (BEB) model of Kim and Rudd (Phys. Rev. A 50, 3954), a formula with no fitted constant, on the binding and kinetic energies of Hartree–Fock orbitals from PySCF 2.15.1. Those are in def2-TZVP. The level with the largest share (97%) of the orbital that ωB97X-D3(BJ)'s ion lacks is moved to ωB97M-V's vertical ionisation energy, as is any that lies above that, and the others keep Hartree–Fock's energies, which are often too deep. The rates depend strongly on those levels, so they're rougher than the peak. It's the total over all the ions that a collision gives, but leaves out excitation followed by autoionisation. Orbitals of like energies are listed together. Atoms beyond Ne have that basis uncontracted, and SBKJC core potentials, after Huo and Kim (Chem. Phys. Lett. 319, 576). Ionisation from those cores is left out.", "on_G₀W₀'s_levels": "The same sum, on ωB97X-D3(BJ)'s orbitals in that basis, with their binding energies from PySCF's G₀W₀ (density-fitted, by analytic continuation), and with no level moved. Each estimates a band of the photoelectron spectrum, without spin–orbit coupling, though beyond about 20 eV a real band often breaks up into satellites. Levels that DFT puts deeper than 40 eV only keep DFT's energies, and are marked so. A level's make-up is Löwdin's, in the free atoms' orbitals. Each spin has levels of its own, which only roughly stand for the ion's multiplets.", "dipole_and_polarisability": "ωB97M-V without its VV10 term, in PySCF, with all electrons in x2c-TZVPPall and diffuse functions. The polarisability is the electronic part alone, from the dipole in small static fields."}, "checks_against_measurements": ["On 1 measured peak cross section of a transition metal's compound, BEB on Hartree–Fock's levels is off by 0.30 Å² (2.0%), but that is too few to judge. BEB on G₀W₀'s levels is off by 9.7%.", "The rates, and the cross sections away from the peak, aren't checked.", "On 23 measured first photoelectron bands of transition metals' compounds (mostly closed shells), G₀W₀ is off by a mean of 0.25 eV (2.6%) and at most 0.7 eV, which passes the limit of 5% that was set beforehand. Their deeper levels aren't checked.", "On 16 measured polarisabilities (of hydrides, halides, three metallocenes and OsO4), ωB97M-V is off by a mean of 0.31 Å³ (3.6%), which passes the limit of 6% that was set beforehand, as do its trends. It had no case like this one, so this counts as unchecked."], "vertical_ionisation_energy_eV": {"ωB97M-V": 6.82, "PBE0-D3(BJ)": 7.06, "r²SCAN-D4": 7.32, "B2GP-PLYP-D3(BJ)": 7.07, "CCSD(T)": 7.07}, "Hartree–Fock_orbitals_[binding_eV,kinetic_eV,electrons]": [[6.2, 15.8, 1, "moved to the ionisation energy"], [10.0, 60.3, 1], [10.7, 63.7, 1], [11.3, 68.6, 6], [11.5, 67.8, 2], [14.2, 43.2, 1], [15.2, 44.1, 1], [18.9, 36.1, 4], [32.7, 49.3, 2], [73.7, 67.8, 6], [126.3, 52.2, 2], [424.6, 601.9, 2]], "BEB_cross_section_Å²": {"8 eV": 0.298, "10 eV": 0.776, "12 eV": 1.43, "15 eV": 2.82, "20 eV": 4.82, "30 eV": 7.53, "50 eV": 9.58, "70 eV": 9.96, "100 eV": 9.69, "200 eV": 7.83, "500 eV": 4.71, "1000 eV": 2.89}, "its_peak": {"eV": 71, "Å²": 9.96}, "BEB_rate_coefficient_for_Maxwellian_electrons_m³_per_s": {"kT = 2 eV": {"value": 9.4e-16, "with_the_methods'_highest_and_lowest_ionisation_energies": [7.1e-16, 9.4e-16]}, "kT = 3 eV": {"value": 4.7e-15, "with_the_methods'_highest_and_lowest_ionisation_energies": [3.9e-15, 4.7e-15]}, "kT = 5 eV": {"value": 2.1e-14, "with_the_methods'_highest_and_lowest_ionisation_energies": [1.9e-14, 2.1e-14]}, "kT = 10 eV": {"value": 8.4e-14, "with_the_methods'_highest_and_lowest_ionisation_energies": [7.9e-14, 8.4e-14]}}, "on_G₀W₀'s_levels": {"G₀W₀_levels_[binding_eV,kinetic_eV,electrons,make-up]": [[6.8, 21.8, 1, "82% Au 6s"], [8.9, 57.2, 1, "73% Au 5d"], [9.6, 65.7, 3, "92% Au 5d"], [9.8, 67.1, 4, "100% Au 5d"], [10.0, 67.1, 2, "99% Au 5d"], [13.0, 42.7, 1, "75% N 2p"], [13.7, 43.2, 1, "71% N 2p"], [18.0, 37.0, 4, "66% N 2p, 31% H 1s"], [28.9, 50.2, 2, "60% N 2s, 36% H 1s"], [65.4, 68.6, 6, "100% Au 5p", "DFT's"], [114.1, 53.7, 2, "100% Au 5s", "DFT's"], [393.4, 601.4, 2, "100% N 1s", "DFT's"]], "BEB_cross_section_Å²": {"8 eV": 0.26, "10 eV": 0.828, "12 eV": 2.07, "15 eV": 3.8, "20 eV": 6.17, "30 eV": 9.18, "50 eV": 11.4, "70 eV": 11.8, "100 eV": 11.4, "200 eV": 9.08, "500 eV": 5.41, "1000 eV": 3.3}, "its_peak": {"eV": 70, "Å²": 11.8}, "BEB_rate_coefficient_for_Maxwellian_electrons_m³_per_s": {"kT = 2 eV": 1.1e-15, "kT = 3 eV": 5.9e-15, "kT = 5 eV": 2.7e-14, "kT = 10 eV": 1e-13}, "agreement": "Its first level, at 6.79 eV, is within 1% of ωB97M-V's vertical ionisation energy without its spin–orbit shift. Its peak is 18% above that on Hartree–Fock's levels, and its rate at kT = 3 eV is 26% above theirs."}, "in_ωB97M-V": {"dipole_moment_D": 4.74, "mean_polarisability_Å³": 9.15}, "atoms_in_ωB97X-D3(BJ)_Å": "Au 0.000 0.000 0.000; N 0.419 0.872 -2.116; H -0.361 1.444 -2.416; H 1.256 1.442 -2.096; H 0.549 0.119 -2.781", "run_times": ["ωB97X-D3(BJ) relaxations of a neutral species, with its vibrations, and its single points in four functionals and with spin–orbit coupling, and its ions at that structure, its Hartree–Fock orbitals and its dipole in small fields, in PySCF (5 atoms): 214 s on 4 vCPUs (AMD EPYC).", "ωB97X-D3(BJ) single points of a neutral and its cation, with the neutral's Hartree–Fock orbitals and G0W0 levels, in PySCF (5 atoms): 18 s on 4 vCPUs (Intel Xeon)."]}